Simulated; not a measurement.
{"formula": "Bi2AsS2", "space_group": "C2/m", "property": "surface energy and band edges", "of": {"face": "(1 0 0)", "termination": "S, with Bi at 0.61 Å and As at 0.89 Å beneath it as cut"}, "method": {"name": "r²SCAN+rVV10 on a slab, with HSE06 for the band edges that are marked so", "program": "dft", "known_error": "In our tests on ten faces, ionisation energies were on average 0.4 eV off in HSE06 and 0.8 in r²SCAN, and up to 1.1 and 1.7 too low (MgO), and seven faces' affinities 0.3 and 0.4 eV off on average, and up to 0.9 and 1.2; the surface energy is untested."}, "notes": ["The band edges given are the crystal's own.", "Broken As–As bonds may be left dangling, and a face that rebonds can have a far lower energy and other band edges.", "The surface stress is rough: in our test on one face of a metal, it went from 0.8 to 1.9 N/m with the mesh and the thickness.", "Layers, chains or molecules can stay where the learned potential left them, with forces under the limit, so the outer atoms' moves are unsure.", "The cut breaks 1.9 As–As (2.42 Å) bonds per nm², for the two new faces together.", "The slab is bare and stoichiometric. A learned potential (PET-OMat) chose its cut and starting positions, from which r²SCAN+rVV10 relaxed it, with its middle held. A reconstruction may have been missed.", "The remaining notes are on the crystal's structure and ground state.", "Without spin–orbit coupling, the gap in r²SCAN+rVV10 of a compound of Pb, Bi or Po can be far wider than the real one, as it is in PbTe and Bi₂Te₃.", "With spin–orbit coupling a gap in r²SCAN+rVV10 is usually too narrow, so it needn't be nearer the real one than the gap without."], "caution": "Some of these results are doubtful; see the notes after them.", "structure": {"cell": {"a": 10.841, "b": 4.057, "c": 12.699, "beta": 112.94}, "sites": [["Bi", "4i", 0.087, 0, 0.3975], ["Bi", "4i", 0.2736, 0, 0.8331], ["As", "4i", 0.1152, 0, 0.0088], ["S", "4i", 0.3317, 0, 0.4211], ["S", "4i", 0.4737, 0, 0.7634]], "relaxed_in": "r²SCAN+rVV10", "starting_structure": "a calculated one, made by putting other elements into a structure from the Materials Project or the Crystallography Open Database and relaxing it with the learned potential PET-OMat", "slab": {"atoms": 50, "thickness_A": 25.0, "surface_cell": {"a": 4.06, "b": 12.7, "gamma": 90.0}}}, "values": {"surface_energy_J_per_m2": 0.63, "ionisation_energy_eV": 5.18, "electron_affinity_eV": 4.73, "ionisation_energy_hse06_eV": 5.28, "electron_affinity_hse06_eV": 4.6, "work_function_eV": 5.49, "gap_at_face_eV": 0.0, "tensile_surface_stress_averaged_over_directions_N_per_m": 0.9, "outer_atoms_move_out_from_slab_middle_A": {"S": 0.06}}, "ground_state": {"method": "r²SCAN+rVV10", "program": "dft", "energy_above_hull_meV_per_atom": 15, "magnetic_order": "none"}, "notes_on_the_results": {"notes": ["The face has states of its own at the Fermi level. Moments or a larger reconstruction could open a gap and lower the energy.", "In the slab's middle the Fermi level lies 0.3 eV under the crystal's gap. In a thick crystal, charge would pass between the face and the inside and bend the bands, so the ionisation energy and the affinity may be too low by about as much.", "HSE06 was run on a mesh that is coarse for a slab with no gap, so its band edges are less sure.", "The values leave out spin–orbit coupling, which takes the crystal's gap from 0.45 to 0.00 eV, and can move both band edges. If it inverts the bands, the real face may have states that cross the gap.", "Another cut of this face gives 0.64 J/m²."]}, "run_times": {"this_property": ["The learned potential PET-OMat, first guess at the structure, which DFT may not use (10 atoms): 10 s on 4 vCPUs (Intel Xeon).", "The learned potential PET-OMat, screening and relaxations of candidate slabs, 3 runs (at most 128 atoms): from 44 s (1 face) to 3.1 min (16 faces) on 16 vCPUs, summing to 5.5 min.", "r²SCAN+rVV10 relaxation in a fixed cell, 2 runs (12 k-points, cell with vacuum, 5 steps): 68 s (30 atoms) and 71 s (40 atoms) on 4 vCPUs (Intel Xeon 6975P-C).", "r²SCAN+rVV10 relaxation in a fixed cell, 7 runs (cell with vacuum): from 52 s (30 atoms, 12 k-points, 7 steps) to 87 s (50 atoms, 12 k-points, 7 steps) on 16 vCPUs (AMD EPYC), summing to 8.4 min.", "r²SCAN+rVV10 single point, 6 runs: from 14 s (10 atoms, 147 k-points) to 2.4 min (40 atoms, 21 k-points, cell with vacuum) on 4 vCPUs, summing to 5.1 min.", "r²SCAN+rVV10 single point, 10 runs: from 17 s (30 atoms, 8 k-points, cell with vacuum) to 1.9 min (50 atoms, 70 k-points, cell with vacuum) on 16 vCPUs (AMD EPYC), summing to 6.2 min.", "r²SCAN+rVV10 single point with band energies, 3 runs (cell with vacuum): from 73 s (50 atoms, 21 k-points, bands at 21 k-points) to 1.7 min (50 atoms, 14 k-points, bands at 24 k-points) on 16 vCPUs (AMD EPYC), summing to 4.2 min.", "r²SCAN+rVV10 single point with band energies (10 atoms, 100 k-points, bands at 1 k-point): 9 s on 4 vCPUs (AMD EPYC 9R45).", "HSE06 single point with band energies (10 atoms, 100 k-points, bands at 5 k-points): 45 s on 16 vCPUs (AMD EPYC).", "HSE06 single point, 4 runs (30 atoms, cell with vacuum): from 8.9 min (4 k-points) to 37 min (10 k-points) on 16 vCPUs (AMD EPYC), summing to 1.7 h.", "Together these used 35 vCPU-hours.", "These runs were for 4 cuts of its faces together."]}}